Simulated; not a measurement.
{"material": "amorphous Si₄₀Al₃₁Ti₁₉B₁₀ oxide", "nominal_atomic_percent": {"Al": 11.09, "B": 3.58, "O": 64.22, "Si": 14.31, "Ti": 6.8}, "how_its_cells_were_made": "The learned potential PET-MAD-S 1.6 cooled 6 melts of about 99 atoms (starting temperature 3900 to 4400 K) at 110 to 120 K/ps, with its pressure corrected to DFT's, to 45% of their starting temperature, and then to 300 K in a few ps. VASP, in r²SCAN+rVV10 without spin, then relaxed each glass's atoms and volume at 0 K. Springs kept the hot anions from pairing. So fast a quench leaves more disorder than a real glass has, and the composition may really crystallise or unmix.", "cells": 6, "density": {"method": "The volume that VASP's r²SCAN+rVV10 gave after the learned potential's quench.", "known_error": "It was 4% from the measured density (root mean square) in 45 oxide glasses and dense films.", "g_per_cm3": 2.72}, "thermal_conductivity": {"method": "Calculated by the harmonic theory of Allen and Feldman, in r²SCAN+rVV10 without spin, by our plane-wave PAW DFT code. That relaxed each cell's atoms again at its volume, to 0.003 eV/Å, and found its force constants by perturbation theory, at 500 eV and Γ. They were interpolated to 4×4×4 wavevectors, with the long-ranged forces of the Born charges. A mode's diffusivity sums its couplings to the others by the heat flux, and we gave that sum's delta function a Gaussian's standard deviation of 1.5 meV, which is four spacings of the lower half of the modes. The modes have Bose–Einstein statistics, and the structure is frozen at every temperature. Anharmonicity, the long free paths of sound waves, any electrons' heat and a film's interfaces are left out.", "known_error": "It usually reads low, and it failed its check on films. For about 55 bulk oxide glasses at room temperature, it gave a median 0.8 of the measured value, and 0.65 to 1.1 for eight in ten. About a quarter of those were measured as diffusivities, which we multiplied by our own heat capacities. For 19 oxide and nitride films the median was 0.8 too, but that range was 0.5 to 1.6, and it predicted the changes between one laboratory's films no better than assuming none. In–Zn and In–Ga–Zn oxides read 0.45 to 0.75, and no oxide of Hf or Zr could be checked. Other temperatures are nearly unchecked, and the cold values can be much lower still, as Si₃N₄'s was at 100 K.", "numerical_tests": "In tests on three to fourteen oxide cells each, other k-points, a higher cutoff or HSE06 moved the value at 300 K by under 2%. Twice the atoms moved Al₂O₃'s by 2%, and SiO₂'s by −1 ± 8%. VASP's force constants, with our own sum, agreed within 3% in two cells.", "cautions": ["Some of these results are doubtful; see the notes after them."], "at_300_k_w_per_m_k": 0.95, "its_standard_error_over_the_cells": 0.04, "by_cell_at_300_k_w_per_m_k": {"1": 0.909, "2": 1.03, "3": 0.785, "4": 0.93, "5": 1.06, "6": 0.986}, "thermal_diffusivity_at_300_k_mm2_per_s": 0.47, "by_temperature_w_per_m_k": {"100 K": 0.454, "150 K": 0.644, "200 K": 0.779, "250 K": 0.877, "300 K": 0.95, "400 K": 1.05, "500 K": 1.11, "600 K": 1.15}, "notes_on_the_results": {"cautions": ["In cell 5, some interpolated modes away from Γ are imaginary, and are left out.", "In cell 5, halving or doubling the Gaussian changes the value at 100 K by 10%."]}}, "minimum_thermal_conductivity": {"method": "Cahill and Pohl's formula, for comparison, with the speeds of sound from Voigt's averages of VASP's r²SCAN+rVV10 elastic constants. For those a learned potential proposed how the ions follow a strain.", "known_error": "For about 75 oxides and nitrides, the value at 300 K was a median 1.0 times the measured one, and 0.7 to 1.6 for eight in ten. Such cells' Young's moduli average about a fifth under the measured ones, so the speeds are probably a tenth low.", "longitudinal_and_transverse_speeds_km_per_s": [6.02, 3.47], "at_300_k_w_per_m_k": 1.1, "at_high_temperature_w_per_m_k": 1.3}, "thermodynamics": {"method": "Our harmonic sums over the same r²SCAN+rVV10 modes of our DFT code, at constant volume.", "known_error": "They weren't checked against measurements. They leave out anharmonicity, expansion, the glass transition and the configurational entropy.", "heat_capacity_j_per_g_k": {"100 K": 0.259, "150 K": 0.414, "200 K": 0.545, "250 K": 0.653, "300 K": 0.741, "400 K": 0.872, "500 K": 0.957, "600 K": 1.01}, "vibrational_entropy_at_300_k_j_per_k_and_mole_of_atoms": 14.5, "zero_point_energy_mev_per_atom": 97.2}, "vibrations": {"method": "Our sums over the same harmonic r²SCAN+rVV10 modes and Allen–Feldman diffusivities of our DFT code, with the cells pooled. A participation ratio is 1 where all atoms share a mode's energy equally.", "known_error": "They weren't checked against measurements. In four cells of various glasses, VASP's wavenumbers agreed within about 5 cm⁻¹ (root mean square). So small a cell describes the lowest band poorly, and overstates a localised mode's participation ratio.", "columns": ["per cent of the modes", "their mean diffusivity in mm²/s", "per cent of the conductivity at 300 K", "their mean participation ratio at Γ", "per cent of the infrared intensity at Γ, by the Born charges of every cell"], "by_wavenumber_per_cm": {"0 to 100": [5.1, 0.921, 15.8, 0.43, 0.3], "100 to 200": [12.8, 0.634, 26.6, 0.47, 1.0], "200 to 300": [13.7, 0.536, 22.3, 0.46, 2.6], "300 to 400": [13.0, 0.422, 15.0, 0.44, 6.7], "400 to 500": [10.4, 0.316, 7.8, 0.41, 8.2], "500 to 600": [8.2, 0.286, 4.6, 0.35, 7.9], "600 to 700": [8.1, 0.261, 3.4, 0.29, 11.3], "700 to 800": [6.9, 0.223, 2.0, 0.26, 9.8], "800 to 900": [5.4, 0.18, 1.0, 0.16, 11.8], "900 to 1000": [4.5, 0.165, 0.6, 0.14, 10.4], "1000 to 1100": [5.8, 0.189, 0.6, 0.14, 13.6], "1100 to 1200": [3.6, 0.203, 0.3, 0.1, 7.4], "1200 to 1300": [1.0, 0.083, 0.0, 0.04, 2.7], "1300 to 1400": [0.8, 0.085, 0.0, 0.03, 3.0], "1400 to 1500": [0.5, 0.083, 0.0, 0.03, 2.3], "1500 to 1600": [0.2, 0.049, 0.0, 0.02, 1.0]}}, "dielectric_response": {"method": "Perturbation theory in r²SCAN+rVV10 by our DFT code, on a shifted 2×2×2 mesh, with the ions' part from the harmonic modes at Γ. One soft mode can dominate that part in a cell, so these are medians over every cell.", "known_error": "These weren't themselves checked against measurements. In 356 oxide cells both constants were a median 2% above those of a method in VASP, whose static constant erred by about 25% against measured oxides. That one was 1.6 to 1.8 times too high for five of nine films with much La or Zr, and only 0.4 to 0.6 of the four highest measured constants, those of Nb₂O₅, SrTa₂O₆, LaLuO₃ and a bismuth borate.", "electronic_dielectric_constant": 2.85, "static_dielectric_constant": 7.27, "mean_born_charges_e": {"Al": 2.88, "B": 2.35, "O": -1.83, "Si": 3.39, "Ti": 4.09}}, "run_times": ["r²SCAN+rVV10 relaxation, perturbation theory with a field and Allen–Feldman sums in our DFT code, 6 runs (98 to 101 atoms): 358 to 438 s each on 16 vCPUs (AMD EPYC)."]}